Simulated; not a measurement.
{"fragment": "BH2OH", "formula": "BH3O", "face": "Mo(110)", "about": "Part of a network of reactions for the thermal atomic layer deposition of Mo on itself. The slab was cut from the crystal at rev-vdW-DF2's lattice (a = 3.149 Å), and is 6.7 Å thick, with its lowest 50% of atoms held. In rev-vdW-DF2's tests of this slab with Cl, CO and an adatom, a finer k-mesh than the energies' moved an energy of adsorption by up to 0.03 eV (1.5%), a wider cell (where the site was the same) by 0.02 eV (0.8%), and more held layers by 0.02 eV (0.9%), where the percentages are of those energies' mean size. ", "method": "Plane-wave PAW DFT. rev-vdW-DF2 made the structures and vibrations, from starts that learned potentials proposed, and r²SCAN+rVV10, optB88-vdW and RPBE are single points on those structures. optB88-vdW is close kin to rev-vdW-DF2, so their agreement shows little, and RPBE has no dispersion, so it binds large fragments too weakly. A star marks what is adsorbed. Each fragment is alone in its cell on a clean face, where a film that grows is crowded and rough. Energies are electronic, with no zero-point energy unless they say so. The slab is Mo64, with its lowest 32 atoms held, in a cell of 1.12 nm² by 22.5 Å, with a dipole correction. Its k-mesh is 2×2 shifted for structures and 3×3 for energies, which are extrapolated from a Gaussian smearing of 0.2 eV. Each energy had a search for lower electronic states. rev-vdW-DF2's also tested for a magnet, and the other methods have spin only where it found one. Free molecules and solids were relaxed in rev-vdW-DF2 too, in cells and meshes of their own, and each method has one cutoff for them and the slab. Atoms count as bonded within 1.22 times the sum of their covalent radii plus 0.1 Å, and hollows of different stacking aren't told apart. Wavenumbers are with the slab held still, so by the reduced mass the stretch of a bond to one of its atoms is too low, by up to about half where that atom is much the lighter.", "search": "The learned potential PET-MAD relaxed 40 starts, which were made by docking it at random sites. It then tried 16 changes to the lowest. Another learned potential relaxed 96 more starts. DFT relaxed 2 of the proposed structures.", "known_errors": ["Against 9 binding energies of H, O and small molecules on Ru, Rh and Ir, derived from measurements, the mean absolute error was 0.33 eV (29% of the mean size) in rev-vdW-DF2, 0.49 (43%) in r²SCAN+rVV10, 0.33 (29%) in optB88-vdW and 0.29 (25%) in RPBE. In rev-vdW-DF2, all of them were too strong. RPBE's error is mostly that of NH₃ and two alkanes, which it binds too weakly or not at all. In rev-vdW-DF2, 7 differences between them of over 0.2 eV (0.61 on average) were 25% off, and 100% had the right sign. So rev-vdW-DF2 missed our pass mark (0.2 eV and 25%, with differences under 50% off and 85% right in sign). Trends between faces are barely tested. No measured case had a halogen, a precursor or a large ligand, or was on Mo or a compound.", "A random 75 early fragments were searched again, about three times as hard and from another seed. In rev-vdW-DF2 that found a state over 0.1 eV lower (3% of a mean formation energy) in 6 of them, by at most 0.8 eV. The larger ones among them had had about 50 to 65 starts on PET-MAD, where later ones have 112."], "first_starts_that_became_something_else_on_PET-MAD": {"BHOH* + H*": 4, "BOH* + 2 H*": 3}, "adsorption_energy_eV": {"reaction": "BH2OH(g) → BH2OH*", "rev-vdW-DF2": -2.17, "r²SCAN+rVV10": -2.42, "optB88-vdW": -2.05, "RPBE": -1.47, "range": "0.95 eV, 47% of their mean size (0.37 eV without RPBE)", "signs": "agree"}, "formation_energy_eV": {"reaction": "BH3(g) + H2O(g) → BH2OH* + H2(g)", "rev-vdW-DF2": -3.61, "r²SCAN+rVV10": -3.84, "optB88-vdW": -3.5, "RPBE": -2.78, "range": "1.06 eV, 31% of their mean size (0.34 eV without RPBE)", "signs": "agree"}, "desorption": {"about": "Whole, by detailed balance with an ideal gas, assuming that every collision sticks with no barrier, on 15 sites a nm². It may react sooner. The adsorbate's atoms vibrate harmonically on a rigid slab, with imaginary modes and those under 50 cm⁻¹ raised to that, which understates the entropy of what is loosely bound.", "°C": [200, 300, 400], "rev-vdW-DF2_zero_point_change_on_adsorbing_eV": 0.01, "free_energy_of_adsorption_at_10_Pa_eV": {"rev-vdW-DF2": [-0.89, -0.62, -0.35], "r²SCAN+rVV10": [-1.13, -0.86, -0.6], "optB88-vdW": [-0.76, -0.49, -0.22], "RPBE": [-0.18, 0.09, 0.35]}, "log10_rate_constant_per_s": {"rev-vdW-DF2": [-5.3, -1.3, 1.5], "r²SCAN+rVV10": [-7.9, -3.5, -0.4], "optB88-vdW": [-3.9, -0.2, 2.4], "RPBE": [2.2, 4.9, 6.7], "range": [10.1, 8.4, 7.1], "range_without_RPBE": [4.0, 3.3, 2.8]}}, "in_rev-vdW-DF2": {"bonded": "B to 3 Mo; H to 1 Mo (×2); O to 1 Mo", "bonds_to_the_slab_Å": {"B1–Mo(s)": [2.31, 2.31, 2.41], "H2–Mo(s)": [1.95], "H3–Mo(s)": [1.94], "O4–Mo(s)": [2.27]}, "own_bonds_Å": {"B1–H2": 1.29, "B1–H3": 1.3, "B1–O4": 1.46, "O4–H5": 0.98}, "bader_charge_e": -0.66, "bader_charges_e": {"B1": 1.14, "H2": -0.53, "H3": -0.53, "O4": -1.32, "H5": 0.57}, "work_function_eV": {"clean": 4.84, "with_it": 4.53}, "d_band_centre_of_the_bonded_atoms_when_clean_eV": -0.21, "largest_move_of_a_slab_atom_Å": 0.12, "wavenumbers_cm-1": "155 203 297 361 450 568 647 854 936 996 1197 1324 1823 1896 3595", "poses_and_their_eV_above_it_on_the_structures_mesh": [["B to 3 Mo; H to 1 Mo (×2); O to 1 Mo", 0.0], ["B to 3 Mo; H to 1 Mo (×2); O to 1 Mo", 0.11]], "structure_Å": "B1 0.00 0.00 1.68; H2 -1.12 -0.58 1.97; H3 1.02 -0.75 1.95; O4 0.13 1.32 2.29; H5 0.99 1.46 2.74; Mo(s) -1.46 -0.78 0.06; Mo(s) 1.37 -0.89 0.04; Mo(s) 0.34 1.77 0.08"}, "run_times": ["a search for a fragment's poses with the learned potential PET-MAD (69 atoms): 109 s on 16 vCPUs (AMD EPYC).", "relaxations with a learned potential, and not DFT (69 atoms): 8 s on one shared H100.", "rev-vdW-DF2 relaxation of a slab, 3 runs (64 to 69 atoms): 29 to 62 s each on 16 vCPUs (AMD EPYC).", "rev-vdW-DF2 single point on a slab, with a search for lower electronic states, 3 runs (64 to 69 atoms): 19 to 399 s each on 16 vCPUs (AMD EPYC).", "r²SCAN+rVV10 single point on a slab, with a search for lower electronic states, 2 runs (64 to 69 atoms): 123 to 219 s each on 16 vCPUs (AMD EPYC).", "optB88-vdW single point on a slab, with a search for lower electronic states, 2 runs (64 to 69 atoms): 37 to 64 s each on 16 vCPUs (AMD EPYC).", "RPBE single point on a slab, with a search for lower electronic states, 2 runs (64 to 69 atoms): 32 to 60 s each on 16 vCPUs (AMD EPYC).", "rev-vdW-DF2 force constants of an adsorbate by finite differences in the DFT code (69 atoms): 636 s on 16 vCPUs (AMD EPYC)."]}